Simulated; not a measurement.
{"formula": "Mg3NiAg2In3", "space_group": "P-62m", "property": "plasma frequency and Fermi velocity", "method": {"name": "r²SCAN", "program": "The DFT code and BoltzTraP2 26.3.1", "known_error": "In our tests on 28 metals, its plasma frequencies missed the measured ones by 13% in the median and were mostly too high, most of all in the magnets Fe and FeSn, at 1.7 and 2.6 times the measured."}, "notes": ["BoltzTraP2 interpolated the bands from 285 irreducible k-points. The sums over the Fermi surface are at 300 K, without spin–orbit coupling. The plasma frequency is Drude's, unscreened. All electrons are taken to have one mean free path λ, which isn't calculated. Correlations that make electrons heavier are left out."], "values": {"plasma_frequency_eV": 5.48, "rms_fermi_velocity_1e5_m_per_s": 8.06, "resistivity_times_mean_free_path_1e-16_ohm_m2": 14.3, "lowest_plasma_frequency_eV": 5.22, "highest_plasma_frequency_eV": 5.61, "resistivity_times_mean_free_path_along_best_axis_1e-16_ohm_m2": 14.1, "resistivity_times_mean_free_path_along_worst_axis_1e-16_ohm_m2": 14.4}, "structure": {"cell": {"a": 7.776, "c": 3.273}, "sites": [["Mg", "3f", 0.3801, 0, 0], ["Ni", "1a", 0, 0, 0], ["Ag", "2d", "1/3", "2/3", 0.5], ["In", "3g", 0.7324, 0, 0.5]], "relaxed_in": "r²SCAN", "starting_structure": "a calculated one from the Alexandria database"}, "ground_state": {"method": "r²SCAN", "program": "dft", "energy_above_hull_meV_per_atom": 3, "magnetic_order": "none"}, "notes_on_the_results": {"notes": ["The plasma frequency is 5.61 eV in the ab plane and 5.22 along c, with a root mean square of 5.48. On their own k-mesh, these sums have 0.34 states per eV and atom at the Fermi level.", "The resistivity times λ is 14.4 × 10⁻¹⁶ Ω m² in the ab plane and 14.1 along c, with a harmonic mean of 14.3."]}, "run_times": {"this_property": ["r²SCAN single point with band energies (9 atoms, 300 k-points, bands at 56 k-points): 21 s on 4 vCPUs (AMD EPYC).", "r²SCAN single point with band energies, 4 runs (9 atoms, 300 k-points): from 12 s (bands at 132 k-points) to 23 s (bands at 320 k-points) on 16 vCPUs (AMD EPYC), summing to 67 s.", "BoltzTraP2, band interpolation and Boltzmann transport, 3 runs (9 atoms, 6 bands): from 12 s (285 irreducible k-points) to 17 s (132 irreducible k-points) on 4 vCPUs (AMD EPYC), summing to 44 s.", "Together these used 22 vCPU-minutes."]}}